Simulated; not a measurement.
{"formula": "La3Co2B2N3", "space_group": "I4/mmm", "property": "optical response and colour of a metal", "method": {"name": "r²SCAN", "program": "dft", "known_error": "In our tests on 21 metals, its reflectance near 633 nm missed the measured one by 4 percentage points in the median, but by 19 to 28 in copper, TiN and AuAl₂, and in an earlier test by 38 in VN."}, "notes": ["The spectrum is that of independent particles, without local fields or spin–orbit coupling. The free electrons' damping isn't calculated, but taken as 0.1 eV. The transitions between bands are smeared by 0.1 eV, and their lifetimes, which would smooth peaks and dips, are left out.", "A reflectance is a flat surface's at normal incidence, and the colour is that of its mirror reflection in daylight. They and ε are means over polarisations. The film is free-standing and has that mean ε, and the sunlight is AM1.5G. The sphere is far smaller than the wavelength, and a value for a range is a mean over photon energy.", "r²SCAN misplaces the f levels of La, so the transitions from or to them are unreliable.", "The lowest plasmon is taken as the first energy at which ε₁ rises through zero with an ε₂ under 2, or under 5 if that zero is sharp. The strongest peak of energy loss can lie far higher. Over 8 eV ε₁ often grazes zero, so the plasmon can be many eV wide, and another zero could have counted. Its energy hasn't been tested against measurement.", "The remaining notes are on the crystal's structure and ground state.", "r²SCAN puts the magnetic metals Cr, Fe and Co too low in energy beside many of their compounds, so this crystal's energy above the hull may be too high."], "structure": {"cell": {"a": 3.725, "c": 20.061}, "sites": [["La", "2a", 0, 0, 0], ["La", "4e", 0, 0, 0.3674], ["Co", "4d", 0, 0.5, 0.25], ["B", "4e", 0, 0, 0.2011], ["N", "2b", 0, 0, 0.5], ["N", "4e", 0, 0, 0.1271]], "relaxed_in": "r²SCAN", "starting_structure": "a calculated one from the Alexandria database"}, "values": {"unscreened_plasma_energy_of_free_electrons_eV": 2.47, "least_unscreened_plasma_energy_over_polarisations_eV": 2.02, "polarisation_of_plasmon_and_onset": "across c", "lowest_plasmon_eV": 12.45, "interband_onset_eV": null, "reflectance_percent": {"450 nm": 36, "550 nm": 41, "633 nm": 42, "650 nm": 42}, "permittivity_at_633_nm": {"ε1": 7.3, "ε2": 13}, "interband_ε2": {"0.5 eV": 6.9, "0.75 eV": 7.0, "1 eV": 9.5, "1.25 eV": 11, "1.5 eV": 12, "2 eV": 13, "3 eV": 8.3, "5 eV": 5.7}, "colour_CIELAB": {"L*": 70, "a*": 1, "b*": 6, "C*": 6}, "sunlight_absorbed_by_an_opaque_piece_percent": 60, "daylight_through_a_10_nm_film_percent": 35, "width_of_hyperbolic_range_eV": 0.0, "absorption_of_a_small_sphere_in_water_um2_per_um3": {"400 to 700 nm": 17, "700 to 1350 nm": 5.1}, "mean_interband_ε2_from_800_to_2500_nm": 9.5}, "ground_state": {"method": "r²SCAN", "program": "dft", "energy_above_hull_meV_per_atom": 23, "magnetic_order": "none"}, "notes_on_the_results": {"notes": ["The free electrons' plasma energy is 2.47 eV (2.7 across c and 2.0 along c). The plasmon is given for light polarised across c, where the crystal conducts best. That polarisation's ε₁ first rises through zero at 0.65 eV, but with an ε₂ of 11 that is too damped to count as a plasmon. The lowest zero that is sharp, or has little loss, is the plasmon at 12.45 eV.", "Up to 8 eV, the mean ε₂ of the transitions between bands has a local peak of 13 at 1.8 eV. For light polarised across c, the ε₂ of the transitions between bands is already over 1 at 0.3 eV, the lowest energy that is looked at, so no onset is given. A clear window, in which it stays under 1 just above the plasmon, is looked for only where the plasmon lies under 5 eV.", "At 633 nm, depending on the polarisation, it reflects 41% across c and 45% along c, a contrast of 5 points by the unrounded values.", "The absorption of a small sphere of it in water has no strong, clear peak between 0.5 and 5 eV. The sphere's plasmon needs ε₁ near −3.5 and a small ε₂.", "From 3.63 eV to 3.94 eV, ε₁ is negative for one polarisation and positive for another, and that is the widest of several such stretches. But to count as hyperbolic it has to be larger in size than ε₂ in both, and no such range is 0.05 eV wide. Within that stretch it comes nearest at 3.72 eV, where ε is 4.0 + 5.3i across c and −0.13 + 8.8i along c."]}, "run_times": {"this_property": ["r²SCAN single point with independent-particle optics (10 atoms, 512 k-points, 90 empty bands, k·p interpolation between the k-points): 21 min on 4 vCPUs (AMD EPYC)."]}}